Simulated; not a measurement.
{"formula": "Eu2(CO3)3", "space_group": "C2", "property": "electric field gradients and quadrupole couplings", "method": {"name": "r²SCAN", "program": "dft", "known_error": "In our tests on 74 crystals, none a known magnet or with a U, 83 quadrupole couplings lay typically 10% from the measured ones, but small ones can be far off, and in four salts with nearly degenerate d orbitals Fe's Mössbauer splittings were mostly 1.6 to 3 times too large."}, "notes": ["The gradients are for atoms at rest. Vzz is the tensor's principal value of largest size. A coupling is the size of eQVzz/h, for the isotope's tabulated quadrupole moment Q (Stone, IAEA, INDC(NDS)-0833, 2021). A site's number counts its element's sites in the structure's order.", "Spin–orbit coupling is left out, which can move the gradients at and beside Eu. In our tests it moved some heavy elements' by next to nothing, and Bi's in Bi₂Se₃ by over half.", "The gradients are those of the magnetic state, whose order, uneven filling of the orbitals or slight distortion can give a site a gradient or an asymmetry that the structure's symmetry forbids. Where it makes a site's atoms differ, the largest is given. An NQR line leaves out the hyperfine field of that order, which would split it.", "The remaining notes are on the crystal's structure and ground state.", "r²SCAN puts Eu's filled 4f levels too high, which narrows the gap of a compound of divalent Eu or closes it, and its volume can be 5% too small. It also binds trivalent Eu too weakly, by about 0.6 eV for each Eu atom beyond its usual error, in our test against measurement.", "Beside the open 4f shell of trivalent Ce, Eu or Yb, the gap in r²SCAN usually opens at the 4f levels, and was 4 to 8 times too narrow in our tests on five oxides.", "r²SCAN can choose the wrong magnetic order, or give one to a crystal that really has none."], "caution": "Some of these results are doubtful; see the notes after them.", "values": {"sites": {"Eu1": {"Vzz_1e21_V_per_m2": null}, "Eu2": {"Vzz_1e21_V_per_m2": null}, "C1": {"Vzz_1e21_V_per_m2": 2.93, "asymmetry": 0.13}, "C2": {"Vzz_1e21_V_per_m2": 2.96, "asymmetry": 0.06}, "C3": {"Vzz_1e21_V_per_m2": 2.92, "asymmetry": 0.13}, "C4": {"Vzz_1e21_V_per_m2": 2.95, "asymmetry": 0.11}, "O1": {"Vzz_1e21_V_per_m2": 10.0, "asymmetry": 0.43, "Vzz_axis": "along b (towards a neighbouring C)", "isotope": "17O", "quadrupole_coupling_size_MHz": 6.19, "highest_NQR_line_MHz": 1.8}, "O2": {"Vzz_1e21_V_per_m2": 10.4, "asymmetry": 0.57, "Vzz_axis": "along b (towards a neighbouring C)", "isotope": "17O", "quadrupole_coupling_size_MHz": 6.43, "highest_NQR_line_MHz": 1.83}, "O3": {"Vzz_1e21_V_per_m2": 10.6, "asymmetry": 0.55, "Vzz_axis": "towards a neighbouring C", "isotope": "17O", "quadrupole_coupling_size_MHz": 6.55, "highest_NQR_line_MHz": 1.87}, "O4": {"Vzz_1e21_V_per_m2": 11.0, "asymmetry": 0.7, "Vzz_axis": "towards a neighbouring C", "isotope": "17O", "quadrupole_coupling_size_MHz": 6.8, "highest_NQR_line_MHz": 1.89}, "O5": {"Vzz_1e21_V_per_m2": 10.2, "asymmetry": 0.54, "Vzz_axis": "towards a neighbouring C", "isotope": "17O", "quadrupole_coupling_size_MHz": 6.32, "highest_NQR_line_MHz": 1.81}, "O6": {"Vzz_1e21_V_per_m2": 10.8, "asymmetry": 0.58, "Vzz_axis": "towards a neighbouring C", "isotope": "17O", "quadrupole_coupling_size_MHz": 6.69, "highest_NQR_line_MHz": 1.9}, "O7": {"Vzz_1e21_V_per_m2": 11.0, "asymmetry": 0.72, "Vzz_axis": "towards a neighbouring C", "isotope": "17O", "quadrupole_coupling_size_MHz": 6.81, "highest_NQR_line_MHz": 1.89}, "O8": {"Vzz_1e21_V_per_m2": 10.7, "asymmetry": 0.61, "Vzz_axis": "towards a neighbouring C", "isotope": "17O", "quadrupole_coupling_size_MHz": 6.61, "highest_NQR_line_MHz": 1.86}, "O9": {"Vzz_1e21_V_per_m2": 10.8, "asymmetry": 0.49, "Vzz_axis": "towards a neighbouring C", "isotope": "17O", "quadrupole_coupling_size_MHz": 6.66, "highest_NQR_line_MHz": 1.91}, "O10": {"Vzz_1e21_V_per_m2": 10.3, "asymmetry": 0.59, "Vzz_axis": "along c (towards a neighbouring C)", "isotope": "17O", "quadrupole_coupling_size_MHz": 6.39, "highest_NQR_line_MHz": 1.81}}}, "structure": {"cell": {"a": 13.096, "b": 9.282, "c": 9.263, "beta": 134.79}, "sites": [["Eu", "4c", 0.0273, 0, 0.2516], ["Eu", "4c", 0.0273, 0.4476, 0.3047], ["C", "2a", 0, 0.3088, 0], ["C", "2b", 0, 0.1419, 0.5], ["C", "4c", 0.1658, 0.7244, 0.4057], ["C", "4c", 0.2492, 0.4778, 0.8331], ["O", "2a", 0, 0.4472, 0], ["O", "2b", 0, 0.0027, 0.5], ["O", "4c", 0.0073, 0.2423, 0.1275], ["O", "4c", 0.0135, 0.2079, 0.6334], ["O", "4c", 0.0277, 0.7266, 0.2766], ["O", "4c", 0.129, 0.9714, 0.1095], ["O", "4c", 0.1309, 0.4861, 0.646], ["O", "4c", 0.2308, 0.604, 0.4606], ["O", "4c", 0.2329, 0.8445, 0.4751], ["O", "4c", 0.2466, 0.4764, 0.9693]], "relaxed_in": "r²SCAN", "starting_structure": "a guess, made by putting other elements into another crystal's structure, and relaxing or resizing it with learned potentials"}, "ground_state": {"method": "r²SCAN", "program": "dft", "energy_above_hull_meV_per_atom": 0, "magnetic_order": "ferromagnetic", "kind_of_order_is_decided_in_this_method": false}, "notes_on_the_results": {"notes": ["In 10²¹ V/m², Vzz comes out as +8.63 (asymmetry 0.39) at Eu1 and +7.25 (asymmetry 0.39) at Eu2. That isn't given as a value, since the f shell isn't half full, and this calculation can't be relied on for which of its orbitals are filled.", "By Löwdin's projections, O4's p orbital along the axis of Vzz holds 1.43 electrons, and the two across it 1.70 each on average; O6's p orbital along the axis of Vzz holds 1.43 electrons, and the two across it 1.70 each on average; O7's p orbital along the axis of Vzz holds 1.43 electrons, and the two across it 1.70 each on average. These counts move charge from anions to cations, so they compare only between sites with like neighbours, and to about 0.03 electron. In our tests such counts followed large changes of a gradient, but not always those of about 10%.", "The remaining notes are on the crystal's structure and ground state.", "The crystal's relaxation began in space group I2_13 with 28 atoms in the primitive cell, and didn't keep that symmetry.", "Its Eu has a moment of about 6 μB, which marks it as trivalent, or nearly so. The real trivalent ion has no moment in its ground state, since its orbital moment, which is left out here, cancels its spin. r²SCAN also puts its one empty majority-spin 4f level at or just above the Fermi level, which closes any real gap or makes it far too narrow.", "The magnetic order is undecided, since an order that lay near or below parallel spins in rougher runs has no final run on this structure."]}, "run_times": {"this_property": ["r²SCAN single point with electric field gradients (56 atoms, 64 k-points, spin-polarised): 11 min on 16 vCPUs (Intel Xeon).", "r²SCAN single point (56 atoms, 64 k-points, spin-polarised): 20 min on 16 vCPUs (Intel Xeon).", "Together these used 8.2 vCPU-hours."]}}